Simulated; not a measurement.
{"fragment": "SiHSiH", "formula": "Si2H2", "face": "Rh(111)", "about": "Part of a network of reactions for the thermal atomic layer deposition of Rh on itself. The slab was cut from the crystal at rev-vdW-DF2's lattice (a = 3.811 Å), and is 6.6 Å thick, with its lowest 50% of atoms held. In rev-vdW-DF2's tests of this slab with Cl, CO and an adatom, a finer k-mesh than the energies' moved an energy of adsorption by up to 0.01 eV (0.6%), a wider cell (where the site was the same) by 0.04 eV (2.1%), and more held layers by 0.06 eV (3.0%), where the percentages are of those energies' mean size. The clean slab has no moment in rev-vdW-DF2, but r²SCAN+rVV10 has a magnetic state that is 3 meV an atom lower, which isn't used.", "method": "Plane-wave PAW DFT. rev-vdW-DF2 made the structures and vibrations, from starts that learned potentials proposed, and r²SCAN+rVV10, optB88-vdW and RPBE are single points on those structures. optB88-vdW is close kin to rev-vdW-DF2, so their agreement shows little, and RPBE has no dispersion, so it binds large fragments too weakly. A star marks what is adsorbed. Each fragment is alone in its cell on a clean face, where a film that grows is crowded and rough. Energies are electronic, with no zero-point energy unless they say so. The slab is Rh64, with its lowest 32 atoms held, in a cell of 1.01 nm² by 22.5 Å, with a dipole correction. Its k-mesh is 2×2 shifted for structures and 3×3 shifted for energies, which are extrapolated from a Gaussian smearing of 0.2 eV. Each energy had a search for lower electronic states. rev-vdW-DF2's also tested for a magnet, and the other methods have spin only where it found one. Free molecules and solids were relaxed in rev-vdW-DF2 too, in cells and meshes of their own, and each method has one cutoff for them and the slab. Atoms count as bonded within 1.22 times the sum of their covalent radii plus 0.1 Å, and hollows of different stacking aren't told apart. Wavenumbers are with the slab held still, so by the reduced mass the stretch of a bond to one of its atoms is too low, by up to about half where that atom is much the lighter.", "search": "The learned potential PET-MAD relaxed 40 starts, which were made by docking it at random sites. It then tried 16 changes to the lowest. Another learned potential relaxed 96 more starts. DFT relaxed 4 of the proposed structures.", "known_errors": ["Against 9 binding energies of H, O and small molecules on Ru, Rh and Ir, derived from measurements, the mean absolute error was 0.33 eV (29% of the mean size) in rev-vdW-DF2, 0.49 (43%) in r²SCAN+rVV10, 0.33 (29%) in optB88-vdW and 0.29 (25%) in RPBE. In rev-vdW-DF2, all of them were too strong. RPBE's error is mostly that of NH₃ and two alkanes, which it binds too weakly or not at all. In rev-vdW-DF2, 7 differences between them of over 0.2 eV (0.61 on average) were 25% off, and 100% had the right sign. So rev-vdW-DF2 missed our pass mark (0.2 eV and 25%, with differences under 50% off and 85% right in sign). Trends between faces are barely tested. No measured case had a halogen, a precursor or a large ligand, or was on Mo or a compound.", "A random 75 early fragments were searched again, about three times as hard and from another seed. In rev-vdW-DF2 that found a state over 0.1 eV lower (3% of a mean formation energy) in 6 of them, by at most 0.8 eV. The larger ones among them had had about 50 to 65 starts on PET-MAD, where later ones have 112."], "first_starts_that_became_something_else_on_PET-MAD": {"2 SiH*": 12, "2 H* + 2 Si*": 12, "Si2* + 2 H*": 6, "SiH* + H* + Si*": 6, "others": 1}, "formation_energy_eV": {"reaction": "2 SiH4(g) → SiHSiH* + 3 H2(g)", "rev-vdW-DF2": -3.16, "r²SCAN+rVV10": -3.51, "optB88-vdW": -2.9, "RPBE": -2.35, "range": "1.16 eV, 39% of their mean size (0.61 eV without RPBE)", "signs": "agree"}, "in_rev-vdW-DF2": {"bonded": "Si to 3 Rh (×2)", "bonds_to_the_slab_Å": {"Si1–Rh(s)": [2.21, 2.41, 2.41], "Si3–Rh(s)": [2.21, 2.42, 2.42]}, "own_bonds_Å": {"Si1–H2": 1.5, "Si1–Si3": 2.46, "Si3–H4": 1.5}, "bader_charge_e": 1.49, "bader_charges_e": {"Si1": 1.35, "H2": -0.6, "Si3": 1.34, "H4": -0.6}, "work_function_eV": {"clean": 5.43, "with_it": 5.04}, "d_band_centre_of_the_bonded_atoms_when_clean_eV": -1.77, "largest_move_of_a_slab_atom_Å": 0.25, "wavenumbers_cm-1": "97 141 217 353 382 385 475 482 494 537 2092 2101", "poses_and_their_eV_above_it_on_the_structures_mesh": [["Si to 3 Rh (×2)", 0.0], ["Si to 3 Rh (×2)", 0.03]], "structure_Å": "Si1 0.00 0.00 1.79; H2 0.22 -0.13 3.27; Si3 -2.13 1.23 1.81; H4 -2.35 1.37 3.29; Rh(s) -1.76 -0.58 0.24; Rh(s) 1.08 -0.62 -0.03; Rh(s) -0.37 1.81 0.24; Rh(s) -3.19 1.84 -0.03"}, "doubts": ["Some of these results are doubtful; see the notes after them."], "notes_on_the_results": {"doubts": ["In DFT 2 of its 4 starts didn't stay whole, and the lowest of those became Si2* + 2 H*, so this minimum may be a high and short-lived one, whose energy is no guide to how strongly the face binds it."]}, "run_times": ["a search for a fragment's poses with the learned potential PET-MAD (68 atoms): 136 s on 16 vCPUs (AMD EPYC).", "relaxations with a learned potential, and not DFT (68 atoms): 11 s on one shared H100.", "rev-vdW-DF2 relaxation of a slab, 5 runs (64 to 68 atoms): 23 to 106 s each on 16 vCPUs (AMD EPYC, Intel Xeon).", "rev-vdW-DF2 single point on a slab, with a search for lower electronic states, 3 runs (64 to 68 atoms): 21 to 311 s each on 16 vCPUs (AMD EPYC).", "r²SCAN+rVV10 single point on a slab, with a search for lower electronic states, 2 runs (64 to 68 atoms): 103 to 188 s each on 16 vCPUs (AMD EPYC).", "optB88-vdW single point on a slab, with a search for lower electronic states, 2 runs (64 to 68 atoms): 41 to 43 s each on 16 vCPUs (AMD EPYC).", "RPBE single point on a slab, with a search for lower electronic states, 2 runs (64 to 68 atoms): 26 to 40 s each on 16 vCPUs (AMD EPYC).", "rev-vdW-DF2 force constants of an adsorbate by finite differences in the DFT code (68 atoms): 325 s on 16 vCPUs (AMD EPYC)."]}